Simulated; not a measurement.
{"series": "A molecule breaks one of a surface atom's bonds (the etchant: HBr; the proton's relay: none; the surface: Si(111), with one Br on each top Si atom; the site: 1; the atom's end groups at first: Br; the kind of bond: one to the solid; the earlier steps' gas: HBr)", "what_changes": "the number of earlier steps on that atom", "about": "These values are gathered from the members' own records, and the series may have further members that aren't given here. A pair of members is compared in the methods that have both. The methods disagree on it if two put it in opposite orders, each by more than any stated margin, and it's otherwise too close to tell if one is within that margin. Signs are counted likewise. A percentage is null where the mean size is within the margin. Agreement between methods doesn't show that they're right.", "quantities": [{"quantity": "the adsorption energy, in eV", "methods_and_checks": ["Plane-wave PAW DFT on slabs in the DFT code, with no zero-point terms. A learned potential proposed the structures, r²SCAN+rVV10 converged them, and any other method is a single point on those. Where 17 saddles from the same search were set against experiments, mostly for small molecules on silicon and metals, r²SCAN+rVV10's energy from the gas was off by 0.38 eV on average (70% of their mean size), and too low in 16. Against seven measured activation energies of eliminations from silanes, halodisilanes and germanes in the gas, r²SCAN+rVV10 with zero-point terms was off by 0.18 eV on average (8%), and missed our mark on the changes between like reactions (0.28 eV off, or about 100% of their mean size). On those molecules ωB97M-V (7%) and CCSD(T) (5%) met our marks. The highest step of one atom's removal didn't predict the measured activation energies of eight whole etches of Si and SiO₂, and missed our mark. Three of those, all by halogens or their atoms, had a stage for which no path to a stable product was found, and the other five were off by 0.8 eV on average (about 80%). RPBE has no dispersion term, so can put a state that dispersion binds, as it does a large adsorbed molecule, far too high. The methods' agreement is therefore also counted without it."], "members": [{"member": "0, (*Si)₃SiBr, bond to *Si (a back bond)", "note": "Its own record lists a doubt.", "r²SCAN+rVV10": -0.19, "HSE06-D3(BJ)": -0.22, "rev-vdW-DF2": -0.17, "RPBE": 0.06}, {"member": "1, (*Si)₂SiBr₂, bond to *Si (a back bond)", "note": "Its own record lists a doubt. Its path starts with one bond already parted, for which no saddle was located. Its layer is crowded, and the value includes that strain or its relief.", "r²SCAN+rVV10": -0.24, "HSE06-D3(BJ)": -0.28, "rev-vdW-DF2": -0.23, "RPBE": 0.03}], "agreement": {"margin": 0.03, "all methods but RPBE": {"on_each_member's_sign": {"agree": 2, "disagree": 0}, "on_each_pair's_order": {"agree": 1, "disagree": 0}}, "all methods": {"on_each_member's_sign": {"agree": 0, "disagree": 1, "too_close_to_tell": 1}, "on_each_pair's_order": {"agree": 0, "disagree": 0, "too_close_to_tell": 1}}, "HSE06-D3(BJ) against r²SCAN+rVV10": {"on_each_member's_sign": {"agree": 2, "disagree": 0}, "on_each_pair's_order": {"agree": 1, "disagree": 0}, "mean_difference": -0.035, "mean_absolute_difference_as_percent_of_the_mean_size": 16.3, "mean_absolute_difference_in_changes_between_members_as_percent_of_their_mean_size": 20.0}, "rev-vdW-DF2 against r²SCAN+rVV10": {"on_each_member's_sign": {"agree": 2, "disagree": 0}, "on_each_pair's_order": {"agree": 1, "disagree": 0}, "mean_difference": 0.015, "mean_absolute_difference_as_percent_of_the_mean_size": 7.0, "mean_absolute_difference_in_changes_between_members_as_percent_of_their_mean_size": 20.0}, "RPBE against r²SCAN+rVV10": {"on_each_member's_sign": {"agree": 0, "disagree": 1, "too_close_to_tell": 1}, "on_each_pair's_order": {"agree": 0, "disagree": 0, "too_close_to_tell": 1}, "mean_difference": 0.26, "mean_absolute_difference_as_percent_of_the_mean_size": 120.9, "mean_absolute_difference_in_changes_between_members_as_percent_of_their_mean_size": 40.0}}}]}